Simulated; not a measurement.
{"series": "recombinative desorption, as the cover of the other sites changes (reaction: H* + H* → H₂(g); crystal: Si; face: (001)-2×1; a guest atom: with one As atom just under the site; at the two atoms of one dimer (Si–H and Si–H))", "what_changes": "the cover of the other sites", "about": "These values are gathered from the members' own records, and the series may have further members that aren't given here. A pair of members is compared in the methods that have both. The methods disagree on it if two put it in opposite orders, each by more than any stated margin, and it's otherwise too close to tell if one is within that margin. Signs are counted likewise. A percentage is null where the mean size is within the margin. Agreement between methods doesn't show that they're right.", "quantities": [{"quantity": "the barrier from the lowest earlier minimum on the surface to the saddle, in eV", "methods_and_checks": ["Plane-wave PAW DFT on slabs in the DFT code, with no zero-point terms. A learned potential proposed the structures, r²SCAN+rVV10 converged them, and any other method is a single point on those. This sort of step missed our check against measurements. Against 6 measured barriers to the desorption of H₂ from Si, Ge and diamond, and of HCl and HBr from Ge, with zero-point terms added and the lowest of our mechanisms for each, r²SCAN+rVV10 was off by 0.33 eV on average (15% of their mean size), and too high in 4. On the same structures the error was 0.34 eV (15%) in HSE06-D3(BJ), 0.43 eV (19%) in rev-vdW-DF2, 0.49 eV (21%) in RPBE. Of 8 differences over 0.3 eV between those cases, r²SCAN+rVV10 had the right sign in 8, and was off by 0.63 eV (39%) on average. Most of the references rest on desorption peaks with an assumed prefactor, and are uncertain by about 15%. The largest misses, on diamond, are each for one mechanism. RPBE has no dispersion term, so can put a state that dispersion binds, as it does a large adsorbed molecule, far too high. The methods' agreement is therefore also counted without it."], "members": [{"member": "H", "note": "Its own record lists a doubt. The program warned of one of its states in HSE06-D3(BJ).", "r²SCAN+rVV10": 2.29, "HSE06-D3(BJ)": 2.3, "rev-vdW-DF2": 2.13, "RPBE": 2.12}, {"member": "none", "r²SCAN+rVV10": 2.64, "HSE06-D3(BJ)": 2.6, "rev-vdW-DF2": 2.45, "RPBE": 2.47}], "agreement": {"margin": 0.03, "all methods but RPBE": {"on_each_member's_sign": {"agree": 2, "disagree": 0}, "on_each_pair's_order": {"agree": 1, "disagree": 0}}, "all methods": {"on_each_member's_sign": {"agree": 2, "disagree": 0}, "on_each_pair's_order": {"agree": 1, "disagree": 0}}, "HSE06-D3(BJ) against r²SCAN+rVV10": {"on_each_member's_sign": {"agree": 2, "disagree": 0}, "on_each_pair's_order": {"agree": 1, "disagree": 0}, "mean_difference": -0.015, "mean_absolute_difference_as_percent_of_the_mean_size": 1.0, "mean_absolute_difference_in_changes_between_members_as_percent_of_their_mean_size": 14.3}, "rev-vdW-DF2 against r²SCAN+rVV10": {"on_each_member's_sign": {"agree": 2, "disagree": 0}, "on_each_pair's_order": {"agree": 1, "disagree": 0}, "mean_difference": -0.175, "mean_absolute_difference_as_percent_of_the_mean_size": 7.1, "mean_absolute_difference_in_changes_between_members_as_percent_of_their_mean_size": 8.6}, "RPBE against r²SCAN+rVV10": {"on_each_member's_sign": {"agree": 2, "disagree": 0}, "on_each_pair's_order": {"agree": 1, "disagree": 0}, "mean_difference": -0.17, "mean_absolute_difference_as_percent_of_the_mean_size": 6.9, "mean_absolute_difference_in_changes_between_members_as_percent_of_their_mean_size": 0.0}}}, {"quantity": "the largest rise on the whole way from the reactants to the products, any desorption included, in eV", "methods_and_checks": ["Plane-wave PAW DFT on slabs in the DFT code, with no zero-point terms. A learned potential proposed the structures, r²SCAN+rVV10 converged them, and any other method is a single point on those. This sort of step missed our check against measurements. Against 6 measured barriers to the desorption of H₂ from Si, Ge and diamond, and of HCl and HBr from Ge, with zero-point terms added and the lowest of our mechanisms for each, r²SCAN+rVV10 was off by 0.33 eV on average (15% of their mean size), and too high in 4. On the same structures the error was 0.34 eV (15%) in HSE06-D3(BJ), 0.43 eV (19%) in rev-vdW-DF2, 0.49 eV (21%) in RPBE. Of 8 differences over 0.3 eV between those cases, r²SCAN+rVV10 had the right sign in 8, and was off by 0.63 eV (39%) on average. Most of the references rest on desorption peaks with an assumed prefactor, and are uncertain by about 15%. The largest misses, on diamond, are each for one mechanism. RPBE has no dispersion term, so can put a state that dispersion binds, as it does a large adsorbed molecule, far too high. The methods' agreement is therefore also counted without it."], "members": [{"member": "H", "note": "Its own record lists a doubt. The program warned of one of its states in HSE06-D3(BJ).", "r²SCAN+rVV10": 2.29, "HSE06-D3(BJ)": 2.3, "rev-vdW-DF2": 2.13, "RPBE": 2.12}, {"member": "none", "r²SCAN+rVV10": 2.64, "HSE06-D3(BJ)": 2.6, "rev-vdW-DF2": 2.45, "RPBE": 2.47}], "agreement": {"margin": 0.03, "all methods but RPBE": {"on_each_member's_sign": {"agree": 2, "disagree": 0}, "on_each_pair's_order": {"agree": 1, "disagree": 0}}, "all methods": {"on_each_member's_sign": {"agree": 2, "disagree": 0}, "on_each_pair's_order": {"agree": 1, "disagree": 0}}, "HSE06-D3(BJ) against r²SCAN+rVV10": {"on_each_member's_sign": {"agree": 2, "disagree": 0}, "on_each_pair's_order": {"agree": 1, "disagree": 0}, "mean_difference": -0.015, "mean_absolute_difference_as_percent_of_the_mean_size": 1.0, "mean_absolute_difference_in_changes_between_members_as_percent_of_their_mean_size": 14.3}, "rev-vdW-DF2 against r²SCAN+rVV10": {"on_each_member's_sign": {"agree": 2, "disagree": 0}, "on_each_pair's_order": {"agree": 1, "disagree": 0}, "mean_difference": -0.175, "mean_absolute_difference_as_percent_of_the_mean_size": 7.1, "mean_absolute_difference_in_changes_between_members_as_percent_of_their_mean_size": 8.6}, "RPBE against r²SCAN+rVV10": {"on_each_member's_sign": {"agree": 2, "disagree": 0}, "on_each_pair's_order": {"agree": 1, "disagree": 0}, "mean_difference": -0.17, "mean_absolute_difference_as_percent_of_the_mean_size": 6.9, "mean_absolute_difference_in_changes_between_members_as_percent_of_their_mean_size": 0.0}}}, {"quantity": "the reaction energy, in eV", "methods_and_checks": ["Plane-wave PAW DFT on slabs in the DFT code, with no zero-point terms. A learned potential proposed the structures, r²SCAN+rVV10 converged them, and any other method is a single point on those. This sort of step missed our check against measurements. Against 6 measured barriers to the desorption of H₂ from Si, Ge and diamond, and of HCl and HBr from Ge, with zero-point terms added and the lowest of our mechanisms for each, r²SCAN+rVV10 was off by 0.33 eV on average (15% of their mean size), and too high in 4. On the same structures the error was 0.34 eV (15%) in HSE06-D3(BJ), 0.43 eV (19%) in rev-vdW-DF2, 0.49 eV (21%) in RPBE. Of 8 differences over 0.3 eV between those cases, r²SCAN+rVV10 had the right sign in 8, and was off by 0.63 eV (39%) on average. Most of the references rest on desorption peaks with an assumed prefactor, and are uncertain by about 15%. The largest misses, on diamond, are each for one mechanism. RPBE has no dispersion term, so can put a state that dispersion binds, as it does a large adsorbed molecule, far too high. The methods' agreement is therefore also counted without it."], "members": [{"member": "H", "note": "Its own record lists a doubt. The program warned of one of its states in HSE06-D3(BJ).", "r²SCAN+rVV10": 1.3, "HSE06-D3(BJ)": 1.22, "rev-vdW-DF2": 1.16, "RPBE": 0.99}, {"member": "none", "note": "The program warned of one of its states in HSE06-D3(BJ).", "r²SCAN+rVV10": 2.14, "HSE06-D3(BJ)": 2.13, "rev-vdW-DF2": 1.82, "RPBE": 1.69}], "agreement": {"margin": 0.03, "all methods but RPBE": {"on_each_member's_sign": {"agree": 2, "disagree": 0}, "on_each_pair's_order": {"agree": 1, "disagree": 0}}, "all methods": {"on_each_member's_sign": {"agree": 2, "disagree": 0}, "on_each_pair's_order": {"agree": 1, "disagree": 0}}, "HSE06-D3(BJ) against r²SCAN+rVV10": {"on_each_member's_sign": {"agree": 2, "disagree": 0}, "on_each_pair's_order": {"agree": 1, "disagree": 0}, "mean_difference": -0.045, "mean_absolute_difference_as_percent_of_the_mean_size": 2.6, "mean_absolute_difference_in_changes_between_members_as_percent_of_their_mean_size": 8.3}, "rev-vdW-DF2 against r²SCAN+rVV10": {"on_each_member's_sign": {"agree": 2, "disagree": 0}, "on_each_pair's_order": {"agree": 1, "disagree": 0}, "mean_difference": -0.23, "mean_absolute_difference_as_percent_of_the_mean_size": 13.4, "mean_absolute_difference_in_changes_between_members_as_percent_of_their_mean_size": 21.4}, "RPBE against r²SCAN+rVV10": {"on_each_member's_sign": {"agree": 2, "disagree": 0}, "on_each_pair's_order": {"agree": 1, "disagree": 0}, "mean_difference": -0.38, "mean_absolute_difference_as_percent_of_the_mean_size": 22.1, "mean_absolute_difference_in_changes_between_members_as_percent_of_their_mean_size": 16.7}}}]}